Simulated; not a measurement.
{"formula": "KGd2CuMo4O16", "space_group": "C2/c", "property": "Bader charges", "method": {"name": "r²SCAN, with Bader's analysis of the density", "program": "our DFT code", "known_error": "In our tests on over 100 crystals, our DFT code's and VASP's mean charges of an element differed by 0.01 e in the median, and by about 0.3 e at most, in perchlorates, where our DFT code's match a calculation with all the electrons."}, "notes": ["Sites are numbered by element in the order of the structure's list, and are given only where an element's atoms differ by 0.05 e or more.", "A Bader charge is not an oxidation state: in a salt it's usually smaller, and in an alloy it also counts how the atoms share the space.", "Our own script averages the atoms' charges, and gives any maximum of the density on a bond between two like atoms of a non-metal or metalloid to those atoms.", "The remaining notes are on the crystal's structure and ground state.", "The gap in r²SCAN is typically 20 to 30% too narrow, by our tests.", "r²SCAN can choose the wrong magnetic order, or give one to a crystal that really has none."], "caution": "The crystal's structure or ground state is in some doubt; see the notes after the results.", "values": {"mean_charges_e": {"K": 0.9, "Gd": 2.27, "Cu": 0.98, "Mo": 2.73, "O": -1.08}, "charges_of_unlike_sites_e": {"O1": -0.99, "O2": -1.0, "O3": -1.18, "O4": -1.2, "O5": -1.05, "O6": -1.02, "O7": -1.15, "O8": -1.09}, "mean_basin_volumes_Å3": {"K": 19.3, "Gd": 14.0, "Cu": 11.2, "Mo": 9.8, "O": 14.0}}, "structure": {"cell": {"a": 5.269, "b": 12.674, "c": 19.434, "beta": 93.38}, "sites": [["K", "4e", 0, 0.0319, 0.25], ["Gd", "8f", 0.0006, 0.1467, 0.4674], ["Cu", "4e", 0, 0.3118, 0.25], ["Mo", "8f", 0.0105, 0.2558, 0.6484], ["Mo", "8f", 0.018, 0.4388, 0.0929], ["O", "8f", 0.1053, 0.41, 0.3277], ["O", "8f", 0.1261, 0.1372, 0.8283], ["O", "8f", 0.1584, 0.3327, 0.043], ["O", "8f", 0.1767, 0.2385, 0.5685], ["O", "8f", 0.2261, 0.4528, 0.6025], ["O", "8f", 0.2323, 0.2932, 0.715], ["O", "8f", 0.2432, 0.0197, 0.5385], ["O", "8f", 0.2441, 0.3473, 0.8671]], "relaxed_in": "r²SCAN", "starting_structure": "a measured one from the Crystallography Open Database"}, "ground_state": {"method": "r²SCAN", "program": "our DFT code", "energy_above_hull_meV_per_atom": 0, "magnetic_order": "antiferromagnetic", "kind_of_order_is_decided_in_this_method": false}, "notes_on_the_results": {"notes": ["The remaining notes are on the crystal's structure and ground state.", "The magnetic order is undecided, since the lowest states are too close to rank with confidence."]}, "run_times": {"this_property": ["Our DFT code, r²SCAN single point with Bader charges (48 atoms, 75 k-points, spin-polarised): 5.4 min on 16 vCPUs (AMD EPYC)."]}}